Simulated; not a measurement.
{"material": "amorphous SiO₂/largely crystalline HfO₂ with an oxide layer of 50% Gd and 50% Ti", "family": "dipole layers between amorphous silica and largely crystalline hafnia", "design": {"dopant": "Gd", "codopant": "Ti", "share": 50}, "added_cations_1e14_per_cm2": {"Gd": 3.63, "Ti": 3.63}, "method": "Learned potentials made this structure. NEP89 quenched the two films, and PET-MAD relaxed them, and then, with every mass set to 25 u, melted the middle of the stack at 5000 K, held it at 3200 K for 4.5 ps, cooled it to 1400 K in 9 ps and then to 100 K, and relaxed it. r²SCAN in VASP at 420 eV (PAW, Γ point, dipole correction) then relaxed it for up to 12 steps, towards 0.12 eV/Å. Atoms tagged 0 stayed where the potentials put them, and those tagged 2 moved as one body. A threshold shift is the vacuum step of a blank, which is the same stack with a layer of HfO₂, less this stack's. The learned potential is poor for open 4f shells, so it melted Y in place of Gd, and only the DFT relaxation tells the two apart. There Gd is trivalent, with its 4f electrons held in the core, so their levels are left out of the gap. Our DFT code has no PAW file of Eu, Gd or Yb with 4f in the core, so VASP calculated these cells. The undoped ones are our DFT code's.", "check_against_measurements": "This method missed its check: for six elements, differences between mean shifts were 0.32 V off, where 0.25 was allowed and predicting no change gives 0.44. That supports a large change's direction, and not its size. The other quantities are unchecked. Measured with Gd alone, in other stacks: about −0.35 V from a cap of unknown dose, though +0.11 V without the gate's silicon overlayer (Caraveo-Frescas et al., Applied Physics Letters, 2012). Measured with Ti alone, in other stacks: about +0.25 V for 1 nm of its oxide (Maeng et al., Applied Physics Letters 96, 082905, 2010).", "limits": "There is no silicon channel, gate metal or fixed charge, and the layer was put at the interface by hand. The potentials have no explicit long-range electrostatics. PET-MAD's energies favour large dipoles more than r²SCAN's do, so it probably exaggerates differences between layers. The slab's free faces can set its gap. The melt's height is fixed by an assumed volume for each oxide, which the added thickness mostly repeats.", "note": "This is one small glass. Its step scatters from glass to glass by 0.6 to 1.2 V, depending on the layer, so only the mean of many is a prediction. A state's shares are of its weight inside VASP's PAW spheres, and another division would give other shares.", "zero_of_the_shifts": "The blank only adds HfO₂ to HfO₂, which should shift nothing, yet its vacuum step lies 0.26 ± 0.05 V from that of the stack with no layer, for an unknown cause. So the zero of these shifts is unsure by about that much, and those from the blank were mostly more negative than the measured ones.", "threshold_shift_of_all_cells_V": {"mean": -0.309, "standard_error": 0.072, "cells": 126, "mean_from_the_stack_with_no_layer": -0.04}, "r2SCAN": {"vacuum_step_hafnia_less_silica_eV": -1.152, "slab_gap_eV": 3.277, "highest_filled_state_shares": {"O": 0.94, "Si": 0.0, "Hf": 0.06, "Gd": 0.0, "Ti": 0.0}, "lowest_empty_state_shares": {"O": 0.1, "Si": 0.01, "Hf": 0.02, "Gd": 0.01, "Ti": 0.87}, "threshold_shift_V": -0.775, "largest_force_left_eV_per_angstrom": 0.219, "dopants": {"Gd": {"effective_coordination_number": 5.6, "oxygen_bond_angstrom": 2.306, "share_of_its_oxygens_on_Si": 0.26, "share_of_its_oxygens_on_Hf": 0.63}, "Ti": {"effective_coordination_number": 4.15, "oxygen_bond_angstrom": 1.86, "share_of_its_oxygens_on_Si": 0.44, "share_of_its_oxygens_on_Hf": 0.31}}, "Si_O_Si_bridges": 39, "oxygens_on_one_Si": 18, "O_O_bonds": 0}, "structure_from_the_learned_potentials": {"cell_angstrom": [10.5, 10.5, 29.0], "elements": "O O O O Si O O Si Si Si O O Si O O O O Si Si O O O O O Si Si O Si O O O O O Si Si Si O Si Si Si Si O O O O O O Si O O O O O O O O O O Si Si Si O O Si O O Si O O O Si O O O O O Hf O O Hf O O O O Hf O O O O O O O Hf O Hf O Hf O O Hf O O Hf Hf Hf Hf O Hf Hf O O Hf O O Hf O O O O O O Hf Hf O Hf O O O O O Hf Hf Hf O O Hf O Hf O O Hf O O O O O O O O Gd O O O Ti Ti O Gd O Gd Ti Ti O O O O Gd", "tags": "1011010000011000100100010110010101111111100011011001010111101110100100012111122221221221111122111222111211122112121221212111211212122222122112221111111111111111111111", "positions_angstrom": [[5.813, 7.889, 13.308], [8.428, 9.501, 7.378], [1.241, 2.566, 9.55], [1.152, 3.437, 14.314], [6.46, 1.243, 5.901], [2.318, 5.553, 10.403], [7.334, 5.438, 5.618], [0.918, 10.482, 6.415], [5.293, 10.36, 8.146], [8.407, 6.592, 6.077], [3.147, 2.494, 5.984], [0.079, 4.111, 11.934], [8.509, 9.174, 10.524], [2.041, 4.934, 5.954], [6.105, 4.55, 7.868], [6.341, 0.931, 7.494], [5.363, 0.185, 9.768], [0.314, 2.493, 8.228], [7.405, 8.448, 8.073], [9.981, 8.884, 9.922], [0.814, 1.424, 7.138], [8.409, 8.034, 5.246], [5.873, 8.886, 7.685], [4.831, 5.201, 10.142], [0.693, 5.272, 6.822], [5.621, 1.643, 10.503], [8.181, 0.106, 9.867], [3.574, 0.929, 6.029], [9.287, 2.164, 8.621], [4.887, 2.656, 9.507], [3.861, 0.274, 7.505], [0.912, 9.093, 12.724], [2.281, 0.068, 5.517], [0.9, 9.238, 9.257], [4.195, 7.983, 13.142], [0.792, 4.647, 15.369], [10.358, 6.258, 10.337], [1.291, 6.481, 9.624], [8.566, 1.633, 9.996], [9.692, 5.394, 11.518], [9.661, 7.505, 18.84], [7.872, 6.982, 7.569], [10.147, 10.115, 5.467], [5.003, 0.852, 5.231], [8.3, 9.134, 12.124], [1.845, 8.011, 9.688], [0.218, 3.897, 7.487], [4.591, 3.135, 12.901], [4.954, 1.786, 11.994], [9.927, 5.966, 6.051], [1.153, 6.205, 8.05], [6.615, 10.346, 14.476], [7.592, 0.254, 5.241], [0.789, 4.661, 19.279], [3.555, 4.084, 7.995], [7.17, 2.226, 10.547], [3.71, 9.312, 12.34], [3.48, 3.999, 12.093], [0.916, 1.489, 10.695], [6.264, 4.364, 6.236], [3.651, 5.384, 11.272], [1.404, 0.066, 10.086], [9.36, 6.28, 12.898], [4.898, 4.13, 8.908], [8.169, 4.912, 11.238], [6.743, 2.852, 5.786], [3.355, 4.049, 6.369], [9.9, 1.39, 14.346], [0.94, 9.397, 7.619], [4.732, 4.597, 5.681], [8.635, 9.6, 5.768], [7.469, 8.263, 9.687], [4.619, 9.463, 21.953], [0.919, 6.137, 14.908], [3.454, 0.79, 19.964], [6.066, 1.731, 18.61], [7.613, 4.928, 13.168], [7.388, 0.717, 23.713], [2.09, 9.462, 21.747], [0.848, 2.464, 23.336], [7.388, 7.719, 23.725], [8.734, 2.833, 17.915], [7.388, 4.212, 23.719], [4.944, 4.218, 23.762], [7.128, 5.611, 19.588], [4.944, 7.712, 23.764], [4.623, 2.466, 21.948], [8.703, 7.619, 20.174], [3.383, 4.243, 20.113], [5.882, 7.976, 16.569], [3.332, 7.806, 20.089], [3.46, 8.159, 14.632], [6.093, 2.464, 23.342], [9.866, 9.463, 21.956], [8.698, 2.372, 15.71], [6.02, 3.936, 19.791], [7.608, 2.491, 19.583], [4.946, 0.716, 23.764], [7.339, 5.972, 21.764], [6.091, 9.463, 23.345], [8.365, 8.091, 14.978], [0.733, 7.437, 19.095], [7.463, 6.85, 16.434], [0.843, 5.964, 23.338], [10.253, 10.37, 17.215], [0.108, 3.578, 17.875], [3.587, 6.145, 18.046], [3.505, 7.714, 22.233], [6.087, 5.965, 23.345], [8.569, 4.273, 20.13], [8.989, 8.878, 18.135], [8.752, 7.716, 22.246], [3.998, 2.962, 17.412], [7.338, 9.465, 21.76], [2.289, 5.914, 19.546], [4.622, 5.966, 21.945], [10.2, 4.218, 23.766], [9.807, 1.652, 11.118], [2.141, 7.717, 23.711], [8.456, 0.533, 16.597], [9.868, 5.967, 21.952], [4.371, 2.648, 19.314], [7.418, 9.31, 19.648], [3.904, 0.316, 16.263], [3.508, 4.215, 22.23], [6.74, 2.537, 15.834], [4.135, 2.956, 14.45], [2.094, 2.466, 21.747], [5.914, 9.671, 18.511], [2.141, 4.211, 23.704], [4.74, 7.733, 18.243], [3.51, 0.714, 22.23], [8.756, 4.216, 22.245], [10.201, 0.715, 23.765], [9.87, 2.468, 21.952], [0.846, 9.462, 23.337], [9.807, 4.242, 16.052], [8.758, 0.715, 22.242], [2.141, 0.712, 23.701], [8.711, 3.422, 13.764], [2.355, 9.622, 19.573], [2.092, 5.97, 21.751], [10.199, 7.712, 23.769], [7.343, 2.47, 21.758], [3.101, 8.956, 17.75], [6.209, 7.448, 19.644], [3.815, 6.623, 12.314], [0.866, 9.205, 16.026], [6.392, 5.526, 17.644], [2.587, 2.146, 15.791], [1.548, 1.578, 12.171], [8.842, 6.339, 18.009], [5.898, 4.066, 12.974], [2.179, 10.256, 12.74], [2.818, 9.406, 15.834], [2.275, 0.246, 14.465], [6.104, 0.418, 16.634], [1.706, 4.198, 16.642], [5.413, 4.153, 16.123], [10.419, 2.648, 13.137], [7.235, 8.97, 13.704], [8.311, 0.621, 20.064], [6.995, 5.542, 15.054], [0.583, 1.757, 17.009], [0.684, 10.339, 18.954], [10.431, 7.819, 14.133]]}, "structure_after_r2SCAN": {"cell_angstrom": [10.5, 10.5, 29.0], "elements": "O O O O Si O O Si Si Si O O Si O O O O Si Si O O O O O Si Si O Si O O O O O Si Si Si O Si Si Si Si O O O O O O Si O O O O O O O O O O Si Si Si O O Si O O Si O O O Si O O O O O Hf O O Hf O O O O Hf O O O O O O O Hf O Hf O Hf O O Hf O O Hf Hf Hf Hf O Hf Hf O O Hf O O Hf O O O O O O Hf Hf O Hf O O O O O Hf Hf Hf O O Hf O Hf O O Hf O O O O O O O O Gd O O O Ti Ti O Gd O Gd Ti Ti O O O O Gd", "tags": "1011010000011000100100010110010101111111100011011001010111101110100100012111122221221221111122111222111211122112121221212111211212122222122112221111111111111111111111", "positions_angstrom": [[6.224, 7.526, 13.125], [8.428, 9.501, 7.378], [1.309, 2.544, 9.501], [1.616, 3.253, 14.244], [6.46, 1.243, 5.901], [2.479, 5.488, 10.337], [7.334, 5.438, 5.618], [0.918, 10.482, 6.415], [5.293, 10.36, 8.146], [8.407, 6.592, 6.077], [3.147, 2.494, 5.984], [0.505, 3.988, 11.99], [8.685, 9.06, 10.484], [2.041, 4.934, 5.954], [6.105, 4.55, 7.868], [6.341, 0.931, 7.494], [5.383, 0.165, 9.758], [0.314, 2.493, 8.228], [7.405, 8.448, 8.073], [10.102, 8.724, 9.804], [0.814, 1.424, 7.138], [8.409, 8.034, 5.246], [5.873, 8.886, 7.685], [4.954, 5.19, 10.132], [0.693, 5.272, 6.822], [5.674, 1.609, 10.492], [8.381, 0.05, 9.981], [3.574, 0.929, 6.029], [9.287, 2.164, 8.621], [4.941, 2.656, 9.524], [3.861, 0.274, 7.505], [1.48, 8.985, 12.556], [2.281, 0.068, 5.517], [1.019, 9.166, 9.215], [4.624, 7.829, 13.016], [1.152, 4.44, 15.272], [10.579, 6.206, 10.429], [1.447, 6.446, 9.604], [8.677, 1.605, 10.05], [10.01, 5.156, 11.5], [10.502, 6.996, 18.56], [7.872, 6.982, 7.569], [10.147, 10.115, 5.467], [5.003, 0.852, 5.231], [8.703, 8.863, 12.089], [2.016, 7.971, 9.633], [0.218, 3.897, 7.487], [4.752, 3.083, 12.875], [4.992, 1.69, 11.987], [9.927, 5.966, 6.051], [1.153, 6.205, 8.05], [7.043, 10.004, 14.335], [7.592, 0.254, 5.241], [1.526, 4.202, 19.21], [3.555, 4.084, 7.995], [7.234, 2.124, 10.559], [4.264, 9.205, 12.241], [3.617, 3.946, 12.097], [1.071, 1.424, 10.629], [6.264, 4.364, 6.236], [3.778, 5.317, 11.256], [1.5, 0.02, 9.968], [9.518, 5.993, 12.856], [4.898, 4.13, 8.908], [8.589, 4.479, 11.114], [6.743, 2.852, 5.786], [3.355, 4.049, 6.369], [10.468, 1.184, 14.397], [0.94, 9.397, 7.619], [4.732, 4.597, 5.681], [8.635, 9.6, 5.768], [7.521, 8.27, 9.687], [5.468, 8.869, 21.661], [1.233, 5.952, 14.826], [4.176, 0.14, 19.729], [6.643, 1.148, 18.52], [7.922, 4.504, 13.016], [8.237, 0.123, 23.421], [2.939, 8.867, 21.455], [1.697, 1.869, 23.043], [8.237, 7.125, 23.432], [9.032, 2.618, 17.633], [8.237, 3.618, 23.427], [5.794, 3.623, 23.469], [7.923, 5.057, 19.389], [5.794, 7.117, 23.472], [5.473, 1.871, 21.656], [9.542, 7.056, 19.893], [4.188, 3.724, 19.876], [6.69, 7.568, 16.341], [4.163, 7.175, 19.791], [3.977, 7.958, 14.528], [6.942, 1.87, 23.05], [10.716, 8.869, 21.664], [9.03, 2.066, 15.618], [6.792, 3.437, 19.54], [8.248, 1.921, 19.331], [5.795, 0.122, 23.472], [8.188, 5.378, 21.472], [6.941, 8.869, 23.053], [8.916, 7.805, 14.844], [1.585, 6.997, 18.834], [8.24, 6.384, 16.185], [1.692, 5.37, 23.046], [10.785, 10.127, 17.158], [0.39, 3.505, 17.836], [4.437, 5.516, 17.695], [4.354, 7.119, 21.941], [6.937, 5.37, 23.053], [9.425, 3.669, 19.811], [9.721, 8.311, 17.843], [9.601, 7.121, 21.954], [4.459, 2.508, 17.373], [8.187, 8.871, 21.468], [3.108, 5.322, 19.245], [5.471, 5.372, 21.653], [11.049, 3.623, 23.474], [9.986, 1.616, 11.113], [2.99, 7.123, 23.419], [8.939, 0.206, 16.539], [10.717, 5.373, 21.66], [4.973, 2.01, 19.173], [8.184, 8.727, 19.379], [4.294, 0.055, 16.296], [4.357, 3.621, 21.938], [7.07, 2.17, 15.77], [4.436, 2.915, 14.454], [2.944, 1.872, 21.455], [6.597, 9.102, 18.376], [2.99, 3.616, 23.412], [5.597, 7.144, 18.012], [4.359, 0.12, 21.938], [9.605, 3.622, 21.952], [11.05, 0.121, 23.472], [10.72, 1.873, 21.66], [1.696, 8.867, 23.045], [10.154, 3.945, 15.822], [9.607, 0.121, 21.95], [2.99, 0.118, 23.409], [8.977, 2.973, 13.618], [3.062, 8.966, 19.291], [2.941, 5.376, 21.459], [11.048, 7.118, 23.476], [8.192, 1.875, 21.466], [3.88, 8.356, 17.495], [7.03, 6.914, 19.484], [3.961, 6.555, 12.26], [1.394, 9.072, 15.888], [7.108, 5.295, 17.522], [2.916, 1.89, 15.79], [1.816, 1.45, 12.056], [9.793, 5.716, 17.765], [6.101, 3.947, 12.764], [2.729, 10.193, 12.604], [3.31, 9.115, 15.78], [2.863, 0.1, 14.32], [6.571, -0.038, 16.505], [2.015, 4.062, 16.607], [5.752, 3.911, 16.184], [10.83, 2.437, 13.128], [7.65, 8.572, 13.63], [9.099, 0.066, 19.71], [7.488, 5.145, 14.908], [0.938, 1.585, 17.14], [1.435, 9.808, 18.723], [10.872, 7.606, 13.824]]}, "run_times": ["melt and quench of 2 cells with the learned potential PET-MAD, 64 runs (166 atoms): 3,699 to 5,642 s each on 4 vCPUs (AMD EPYC).", "r²SCAN relaxation in VASP, 128 runs (166 atoms): 1,316 to 18,866 s each on 16 vCPUs (AMD EPYC, Intel Xeon).", "HSE06 single point in VASP, 4 runs (166 atoms): 1,279 to 2,992 s each on 16 vCPUs (AMD EPYC, Intel Xeon)."]}